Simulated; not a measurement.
{"formula": "CsSH", "space_group": "I4/m", "property": "Seebeck coefficient against doping and temperature", "of": {"carriers": "holes"}, "method": {"name": "Boltzmann equation at a constant relaxation time, on r²SCAN's bands with spin–orbit coupling and without rVV10", "program": "Our DFT code and BoltzTraP2 26.3.1", "known_error": "In our only tests with gaps over 1 eV in r²SCAN, on three oxides and TiCoSb, whose gaps reach 2.2 eV, it fell short of all 14 measured coefficients, typically by a third."}, "notes": ["BoltzTraP2 interpolated the bands from 102 k-points that symmetry leaves distinct, and misses further points near the edges by about 1 meV.", "Each mass is that of one parabolic band with as many holes and the same conductivity or Seebeck coefficient.", "The values without an axis are for grains of all orientations side by side.", "While one sign of carrier conducts, the coefficient depends on how the relaxation time changes with energy, and not on its length. The second set of values has scattering in proportion to the density of states, which in doped crystals missed measurements by more, nearly always falling short, and sometimes had the wrong sign.", "Doping only moves the Fermi level in the static crystal's bands, which is crude at 10²¹ per cm³. Phonon drag and polarons are left out, and whether the crystal can be so doped or so heated isn't calculated.", "The remaining notes are on the crystal's structure and ground state.", "The gap in r²SCAN+rVV10 is typically 20 to 30% too narrow, by our tests."], "caution": "Some of these results are doubtful; see the notes after them.", "values": {"net_doping_per_cm3": [1e+18, 1e+19, 1e+20, 1e+21], "seebeck_coefficient_microvolt_per_K": {"300 K": [603, 407, 226, 109], "600 K": [756, 558, 364, 194], "900 K": [830, 632, 435, 246]}, "seebeck_coefficient_with_scattering_by_density_of_states_microvolt_per_K": {"300 K": [496, 300, 124, 15], "600 K": [631, 433, 240, 76], "900 K": [715, 517, 320, 138]}, "seebeck_coefficient_by_axis_microvolt_per_K": {"a": {"300 K": [614, 418, 240, 128], "600 K": [783, 585, 391, 220], "900 K": [856, 658, 461, 271]}, "c": {"300 K": [596, 400, 218, 95], "600 K": [735, 537, 342, 171], "900 K": [805, 606, 409, 221]}}, "conductivity_over_relaxation_time_1e18_per_ohm_m_s": {"300 K": [0.018, 0.17, 1.6, 12], "600 K": [0.011, 0.11, 1.1, 9.1], "900 K": [0.0077, 0.077, 0.76, 7.0]}, "conductivity_over_relaxation_time_by_axis_1e18_per_ohm_m_s": {"a": {"300 K": [0.0096, 0.096, 0.91, 7.6], "600 K": [0.0072, 0.071, 0.7, 6.4], "900 K": [0.0057, 0.057, 0.56, 5.4]}, "c": {"300 K": [0.033, 0.33, 3.1, 20], "600 K": [0.019, 0.19, 1.8, 14], "900 K": [0.012, 0.12, 1.2, 10]}}, "fermi_level_below_the_valence_band_top_eV": {"300 K": [-0.11, -0.05, 0.02, 0.11], "600 K": [-0.31, -0.19, -0.07, 0.07], "900 K": [-0.54, -0.37, -0.19, 0.0]}, "conductivity_mass_in_electron_masses": {"300 K": [1.6, 1.6, 1.7, 2.4], "600 K": [2.6, 2.6, 2.6, 3.1], "900 K": [3.7, 3.7, 3.7, 4.0]}, "seebeck_mass_in_electron_masses": {"300 K": [2.3, 2.4, 2.6, 4.0], "600 K": [3.8, 3.8, 3.9, 4.6], "900 K": [4.5, 4.5, 4.5, 4.7]}, "highest_power_factor_over_relaxation_time_1e10_W_per_m_K2_s": {"300 K": 14, "600 K": 34, "900 K": 42}, "doping_at_that_power_factor_per_cm3": {"300 K": 1e+21, "600 K": 1e+21, "900 K": 1e+21}, "seebeck_coefficient_at_that_power_factor_microvolt_per_K": {"300 K": 109, "600 K": 194, "900 K": 246}, "gap_of_these_bands_eV": 3.85}, "structure": {"cell": {"a": 8.164, "c": 9.072}, "sites": [["Cs", "4d", 0, 0.5, 0.25], ["Cs", "4e", 0, 0, 0.2317], ["H", "8h", 0.2592, 0.418, 0], ["S", "8h", 0.2519, 0.7415, 0]], "relaxed_in": "r²SCAN+rVV10", "starting_structure": "a calculated one from the Materials Project"}, "ground_state": {"method": "r²SCAN+rVV10", "program": "our DFT code", "energy_above_hull_meV_per_atom": 0, "magnetic_order": "none"}, "notes_on_the_results": {"notes": ["The bands have a gap of 3.85 eV, against a gap of 3.85 eV without spin–orbit coupling.", "Within 0.3 eV of their top, the valence bands have maxima at Γ (one valley), at Γ (one valley, 0.04 eV lower), at Γ (one valley, 0.11 eV lower), at Γ (one valley, shared by 2 bands, 0.13 eV lower) and further off at other points. Valleys with a barrier of under 15 meV between them count as one.", "The highest power factor is sought among the dopings of 10¹⁷ to 10²¹ per cm³ that give the coefficient the carriers' own sign, and leave the Fermi level within 0.5 eV of the gap. At 300, 600 and 900 K it is still rising at one of those limits.", "The remaining notes are on the crystal's structure and ground state.", "Only estimates put some other structures of this formula higher, so one may still be lower. They rest partly on a stored DFT result in VASP's r²SCAN, shifted by a fit to the scale of our DFT code's r²SCAN+rVV10, and partly on a structure that a learned potential relaxed, and DFT didn't."]}, "run_times": {"this_property": ["Our DFT code, r²SCAN single point, 2 runs (12 atoms): 5 s (3×3×3 k-mesh) and 11 s (5×5×5 k-mesh) on 4 vCPUs (AMD EPYC).", "Our DFT code, r²SCAN single point with band energies, 2 runs (12 atoms, 3×3×3 k-mesh): 5 s (bands at 3 k-points) and 9 s (bands at 44 k-points) on 4 vCPUs (AMD EPYC).", "Our DFT code, r²SCAN+SOC single point with band energies, 3 runs (12 atoms, 3×3×3 k-mesh): from 10 s (bands at 21 k-points) to 19 s (bands at 43 k-points) on 16 vCPUs (AMD EPYC), summing to 46 s.", "BoltzTraP2, band interpolation and Boltzmann transport (12 atoms, 17 bands, 102 irreducible k-points): 5 s on 4 vCPUs (AMD EPYC).", "BoltzTraP2, band interpolation and search for valleys (12 atoms, 17 bands, 102 irreducible k-points): 2 s on 4 vCPUs (AMD EPYC).", "Together these used 15 vCPU-minutes."]}}